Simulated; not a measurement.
{"formula": "NbPdAu2", "space_group": "P4/mmm", "property": "plasma frequency and Fermi velocity", "method": {"name": "r²SCAN", "program": "The DFT code and BoltzTraP2 26.3.1", "known_error": "In our tests on 28 metals, its plasma frequencies missed the measured ones by 13% in the median and were mostly too high, most of all in the magnets Fe and FeSn, at 1.7 and 2.6 times the measured."}, "notes": ["BoltzTraP2 interpolated the bands from 288 irreducible k-points. The sums over the Fermi surface are at 300 K, without spin–orbit coupling. The plasma frequency is Drude's, unscreened. All electrons are taken to have one mean free path λ, which isn't calculated. Correlations that make electrons heavier are left out."], "structure": {"cell": {"a": 2.884, "c": 8.035}, "sites": [["Nb", "1a", 0, 0, 0], ["Pd", "1b", 0, 0, 0.5], ["Au", "2h", 0.5, 0.5, 0.2535]], "relaxed_in": "r²SCAN", "starting_structure": "a calculated one from the Alexandria database"}, "values": {"plasma_frequency_eV": 5.58, "rms_fermi_velocity_1e5_m_per_s": 6.54, "resistivity_times_mean_free_path_1e-16_ohm_m2": 11.1, "lowest_plasma_frequency_eV": 5.07, "highest_plasma_frequency_eV": 5.82, "resistivity_times_mean_free_path_along_best_axis_1e-16_ohm_m2": 10.3, "resistivity_times_mean_free_path_along_worst_axis_1e-16_ohm_m2": 13.3}, "ground_state": {"method": "r²SCAN", "program": "dft", "energy_above_hull_meV_per_atom": 85, "magnetic_order": "none"}, "notes_on_the_results": {"notes": ["The plasma frequency is 5.82 eV in the ab plane and 5.07 along c, with a root mean square of 5.58. On their own k-mesh, these sums have 0.47 states per eV and atom at the Fermi level.", "The resistivity times λ is 10.3 × 10⁻¹⁶ Ω m² in the ab plane and 13.3 along c, with a harmonic mean of 11.1."]}, "run_times": {"this_property": ["r²SCAN single point with band energies, 3 runs (4 atoms, 726 k-points): from 20 s (bands at 288 k-points) to 23 s (bands at 320 k-points) on 4 vCPUs (Intel Xeon), summing to 64 s.", "BoltzTraP2, band interpolation and Boltzmann transport, 2 runs (4 atoms, 6 bands): 10 s (115 irreducible k-points) and 12 s (288 irreducible k-points) on 4 vCPUs (Intel Xeon).", "Together these used 5.7 vCPU-minutes."]}}